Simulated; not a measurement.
{"formula": "Sr2Ru3O10", "space_group": "P-1", "property": "band gap and magnetic moments under pressure", "method": {"name": "r²SCAN, from cells of slightly less and more volume with the shape and atoms relaxed, at 0 K", "program": "dft", "known_error": "In our tests of r²SCAN on nine mostly stiff crystals without moments, the gap's dE/d ln V was on average 1.0 eV from the measured one and its dE/dP 7 meV per GPa, though a soft crystal's error per GPa can be many times that, and those tests say nothing of a magnet's slopes."}, "notes": ["The remaining notes are on the crystal's structure and ground state.", "r²SCAN can choose the wrong magnetic order, or give one to a crystal that really has none."], "caution": "Some of these results are doubtful; see the notes after them.", "values": {"gap_slope_with_pressure_meV_per_GPa": null, "gap_slope_with_log_volume_eV": null, "least_direct_gap_slope_with_log_volume_eV": 0.96, "log_moment_slope_with_log_volume": 0.89, "hydrostatic_bulk_modulus_GPa": 61.7}, "structure": {"cell": {"a": 5.873, "b": 6.193, "c": 6.404, "alpha": 75.56, "beta": 89.77, "gamma": 62.87}, "sites": [["Sr", "2i", 0.3208, 0.3408, 0.8522], ["Ru", "1a", 0, 0, 0], ["Ru", "2i", 0.2526, 0.9964, 0.5002], ["O", "2i", 0.1112, 0.7607, 0.5566], ["O", "2i", 0.1434, 0.6638, 0.0792], ["O", "2i", 0.259, 0.9994, 0.1972], ["O", "2i", 0.2714, 0.974, 0.8086], ["O", "2i", 0.3807, 0.2419, 0.4621]], "relaxed_in": "r²SCAN", "starting_structure": "a calculated one from the Materials Project"}, "ground_state": {"method": "r²SCAN", "program": "dft", "energy_above_hull_meV_per_atom": 80, "band_gap_eV": 0.36, "magnetic_order": "antiferromagnetic"}, "notes_on_the_results": {"notes": ["With 1% less and more volume (steps of 0.01 in ln V), and the shape and atoms relaxed, in the same magnetic order, the pressure changes by +0.56 and −0.67 GPa, which is a bulk modulus of 61.7 GPa. Each 1% of volume changes a by 0.08%, b by 1.21% and c by 0.17%, and the angles too.", "The r²SCAN gap changes by −6 meV when squeezed and by +11 meV when stretched. Those make no single slope. The squeezed side alone gives a dE/d ln V of 0.57 eV and the stretched side 1.05, and neither counts as a result.", "The least direct gap changes by −9 meV when squeezed and by +11 meV when stretched, so its dE/d ln V is 0.96 eV and its dE/dP is −15.5 meV per GPa.", "The integral of the spin density's size, which is 0.36 μB per atom, changes by −0.95% when squeezed and by +0.84% when stretched, so d ln m/d ln V is 0.89.", "A slope of under 1 eV in the volume is within the method's error, so even its sign is unsure.", "The remaining notes are on the crystal's structure and ground state.", "The crystal's relaxation began in space group C2/m with 15 atoms in the primitive cell, and didn't keep that symmetry.", "Without a U, the gap in r²SCAN of a compound with moments on an open d shell can be several times too narrow.", "The ground state leaves out spin–orbit coupling, which is strong on Ru, and can change or remove the moments, and with them the order and any gap."]}, "run_times": {"this_property": ["r²SCAN relaxation in a fixed cell, 11 runs (30 atoms, 100 k-points, spin-polarised): from 2.4 min (5 steps) to 7.8 min (6 steps) on 16 vCPUs, summing to 49 min.", "r²SCAN single point with band energies, 3 runs (30 atoms, 100 k-points, spin-polarised): from 52 s to 2.4 min (both of those: bands at 78 k-points) on 16 vCPUs (AMD EPYC), summing to 5.5 min.", "Together these used 15 vCPU-hours."]}}